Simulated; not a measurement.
{"material": "amorphous SiO₂/largely crystalline HfO₂ with an oxide layer of 75% Pm and 25% Lu", "family": "dipole layers between amorphous silica and largely crystalline hafnia", "design": {"dopant": "Pm", "codopant": "Lu", "share": 25}, "added_cations_1e14_per_cm2": {"Lu": 1.81, "Pm": 5.44}, "method": "Learned potentials made this structure. NEP89 quenched the two films, and PET-MAD relaxed them, and then, with every mass set to 25 u, melted the middle of the stack at 5000 K, held it at 3200 K for 4.5 ps, cooled it to 1400 K in 9 ps and then to 100 K, and relaxed it. r²SCAN in our DFT code at 500 eV (PAW, Γ point, dipole correction) then relaxed it for up to 12 steps, towards 0.12 eV/Å. Atoms tagged 0 stayed where the potentials put them, and those tagged 2 moved as one body. The undoped stacks' and crystalline oxides' values were calculated beforehand in our DFT code, with the same PAW files. A threshold shift is the vacuum step of a blank, which is the same stack with a layer of HfO₂, less this stack's. The learned potential is poor for open 4f shells, so it melted La in place of Pm, and only the DFT relaxation tells the two apart. There Pm is trivalent, with its 4f electrons held in the core, so their levels are left out of the gap.", "check_against_measurements": "This method missed its check: for six elements, differences between mean shifts were 0.32 V off, where 0.25 was allowed and predicting no change gives 0.44. That supports a large change's direction, and not its size. The other quantities are unchecked. No measured shift was compared for Lu. No measured shift was compared for Pm.", "limits": "There is no silicon channel, gate metal or fixed charge, and the layer was put at the interface by hand. The potentials have no explicit long-range electrostatics. PET-MAD's energies favour large dipoles more than r²SCAN's do, so it probably exaggerates differences between layers. The slab's free faces can set its gap. The melt's height is fixed by an assumed volume for each oxide, which the added thickness mostly repeats.", "note": "This is one small glass. Its step scatters from glass to glass by 0.6 to 1.2 V, depending on the layer, so only the mean of many is a prediction. A state's shares are as our DFT code divides it among the atoms, and another division would give other shares.", "caution": "Some of these results are doubtful; see the notes after them.", "zero_of_the_shifts": "The blank only adds HfO₂ to HfO₂, which should shift nothing, yet its vacuum step lies 0.26 ± 0.05 V from that of the stack with no layer, for an unknown cause. So the zero of these shifts is unsure by about that much, and those from the blank were mostly more negative than the measured ones.", "threshold_shift_of_all_cells_V": {"mean": -0.465, "standard_error": 0.071, "cells": 128, "mean_from_the_stack_with_no_layer": -0.201}, "r2SCAN": {"vacuum_step_hafnia_less_silica_eV": -0.893, "slab_gap_eV": 4.103, "highest_filled_state_shares": {"Si": 0.0, "O": 0.93, "Hf": 0.04, "Pm": 0.01, "Lu": 0.01}, "lowest_empty_state_shares": {"Si": 0.0, "O": 0.4, "Hf": 0.6, "Pm": 0.0, "Lu": 0.0}, "threshold_shift_V": -0.58, "largest_force_left_eV_per_angstrom": 0.118, "dopants": {"Lu": {"effective_coordination_number": 5.56, "oxygen_bond_angstrom": 2.192, "share_of_its_oxygens_on_Si": 0.42, "share_of_its_oxygens_on_Hf": 0.58}, "Pm": {"effective_coordination_number": 5.2, "oxygen_bond_angstrom": 2.363, "share_of_its_oxygens_on_Si": 0.35, "share_of_its_oxygens_on_Hf": 0.57}}, "Si_O_Si_bridges": 43, "oxygens_on_one_Si": 10, "O_O_bonds": 0}, "structure_from_the_learned_potentials": {"cell_angstrom": [10.5, 10.5, 29.0], "elements": "Si Si O O O O O Si O O Si O O O Si O O O Si O O Si Si O O O O Si O O O O Si O Si O Si O Si O O O O O Si O Si Si Si O O Si Si O O O O O O Si O O O O O Si O Si Si O Si O O O O Hf O Hf Hf Hf O O O O O O Hf Hf Hf O O O Hf Hf Hf O O O O O Hf O O O O Hf Hf O O Hf O Hf O O O Hf Hf O O O Hf Hf O O Hf O Hf Hf O Hf O Hf O O O O O O O O O O O O O Pm O O Lu O Pm Pm O O Lu Pm O O O Pm O O O Pm", "tags": "00011101010000001100100100011011000111101101111110000000010110110001011022212212211211211212211211212222111122221212121212111122212211111111222211111111111111111111", "positions_angstrom": [[7.484, 8.54, 6.012], [7.099, 0.85, 6.001], [1.597, 6.34, 5.67], [4.935, 0.26, 11.906], [5.562, 4.656, 12.208], [8.809, 0.085, 11.477], [4.735, 9.194, 8.679], [1.811, 8.757, 11.422], [6.748, 2.186, 5.134], [0.714, 0.66, 10.494], [2.865, 2.581, 6.137], [6.34, 3.605, 7.245], [8.898, 7.745, 6.059], [1.711, 3.65, 5.7], [1.023, 4.974, 6.311], [5.766, 0.5, 6.9], [2.515, 4.923, 12.574], [8.19, 4.24, 11.887], [5.43, 6.338, 5.776], [4.28, 2.982, 5.497], [3.926, 1.355, 9.785], [6.027, 9.98, 8.151], [9.657, 0.68, 7.831], [10.074, 2.896, 11.169], [5.428, 6.012, 7.391], [2.886, 7.628, 7.627], [1.308, 4.886, 7.913], [5.353, 7.583, 17.011], [1.556, 6.158, 10.206], [9.919, 5.189, 6.12], [6.399, 0.296, 9.536], [0.01, 5.48, 12.195], [6.574, 5.019, 8.028], [10.076, 2.051, 8.625], [5.82, 3.424, 5.704], [1.798, 3.003, 9.919], [5.31, 1.02, 10.524], [3.839, 0.063, 14.395], [1.567, 5.923, 11.842], [6.456, 7.503, 5.346], [3.04, 1.981, 12.749], [9.795, 5.007, 9.723], [7.07, 8.876, 7.56], [1.942, 7.437, 12.393], [5.568, 4.093, 10.749], [6.534, 4.806, 9.622], [9.61, 4.522, 11.258], [3.561, 0.498, 12.85], [9.956, 10.085, 10.512], [3.097, 2.569, 7.736], [2.08, 8.963, 5.541], [1.762, 10.338, 6.371], [2.645, 7.499, 6.022], [8.332, 1.097, 7.021], [2.472, 10.2, 7.815], [7.482, 9.965, 5.2], [10.321, 6.966, 8.07], [2.641, 8.73, 10.052], [4.007, 6.961, 5.333], [0.533, 5.806, 9.006], [2.429, 9.869, 12.416], [2.395, 1.121, 5.616], [9.459, 10.017, 8.953], [4.184, 3.947, 9.88], [0.201, 0.15, 6.7], [9.241, 6.435, 6.949], [7.943, 5.784, 7.64], [0.461, 2.162, 9.997], [3.154, 8.936, 8.549], [0.224, 8.772, 11.059], [3.268, 2.763, 9.309], [5.884, 4.93, 5.048], [5.562, 4.226, 21.936], [5.564, 7.727, 21.929], [8.089, 0.733, 22.13], [10.26, 7.611, 19.909], [8.087, 7.731, 22.127], [4.305, 0.726, 23.513], [5.354, 0.687, 19.784], [9.555, 4.229, 23.525], [2.835, 7.724, 22.12], [5.327, 3.361, 15.145], [4.331, 7.156, 18.278], [0.315, 0.74, 21.931], [9.265, 0.85, 18.117], [1.335, 6.16, 19.916], [4.307, 4.225, 23.518], [8.001, 2.558, 18.437], [2.654, 9.606, 18.651], [5.595, 2.479, 23.893], [8.186, 9.7, 16.271], [0.311, 4.227, 21.942], [9.556, 7.73, 23.514], [4.775, 4.484, 16.683], [10.433, 4.319, 19.824], [3.156, 2.472, 23.947], [1.438, 9.416, 20.225], [9.315, 5.987, 20.317], [0.347, 9.481, 23.876], [4.22, 9.376, 19.966], [1.724, 9.477, 22.408], [0.313, 7.726, 21.931], [2.839, 0.73, 22.122], [3.157, 9.475, 23.934], [6.208, 5.933, 20.23], [0.032, 0.801, 19.816], [5.373, 4.07, 19.833], [6.559, 8.155, 18.01], [8.406, 5.985, 23.946], [9.559, 0.731, 23.516], [5.566, 0.737, 21.934], [1.72, 2.477, 22.421], [7.944, 1.993, 13.812], [5.595, 9.478, 23.88], [4.153, 2.364, 19.97], [6.972, 5.979, 22.418], [2.664, 2.534, 18.536], [8.087, 4.23, 22.139], [3.771, 4.506, 18.61], [3.157, 5.98, 23.944], [5.565, 7.815, 19.825], [6.974, 9.481, 22.417], [1.433, 2.529, 20.303], [0.442, 2.984, 15.291], [8.115, 9.619, 18.336], [6.23, 3.719, 18.039], [4.304, 7.724, 23.508], [1.719, 5.974, 22.421], [8.408, 9.48, 23.945], [9.96, 4.312, 16.435], [0.346, 5.982, 23.892], [6.971, 2.481, 22.423], [0.475, 9.22, 15.013], [3.479, 2.679, 16.667], [2.027, 8.264, 17.384], [6.763, 9.485, 20.219], [8.753, 5.397, 15.251], [9.383, 7.974, 18.102], [9.393, 9.59, 20.022], [4.008, 0.593, 18.13], [8.408, 2.479, 23.952], [5.595, 5.978, 23.885], [0.347, 2.476, 23.895], [2.836, 4.226, 22.136], [6.648, 0.782, 18.204], [2.519, 8.495, 14.967], [1.143, 3.956, 18.113], [9.062, 4.326, 18.29], [2.208, 6.042, 17.821], [6.703, 2.468, 20.26], [5.195, 0.946, 16.126], [9.431, 7.655, 15.822], [9.388, 2.511, 20.019], [5.836, 6.24, 16.241], [8.084, 1.984, 11.824], [2.579, 3.543, 14.355], [8.383, 2.731, 16.427], [6.104, 2.437, 10.884], [0.49, 6.058, 16.518], [9.476, 0.99, 15.417], [3.195, 5.47, 15.956], [4.693, 8.79, 16.187], [1.479, 0.782, 18.332], [7.12, 4.304, 14.066]]}, "structure_after_r2SCAN": {"cell_angstrom": [10.5, 10.5, 29.0], "elements": "Si Si O O O O O Si O O Si O O O Si O O O Si O O Si Si O O O O Si O O O O Si O Si O Si O Si O O O O O Si O Si Si Si O O Si Si O O O O O O Si O O O O O Si O Si Si O Si O O O O Hf O Hf Hf Hf O O O O O O Hf Hf Hf O O O Hf Hf Hf O O O O O Hf O O O O Hf Hf O O Hf O Hf O O O Hf Hf O O O Hf Hf O O Hf O Hf Hf O Hf O Hf O O O O O O O O O O O O O Pm O O Lu O Pm Pm O O Lu Pm O O O Pm O O O Pm", "tags": "00011101010000001100100100011011000111101101111110000000010110110001011022212212211211211212211211212222111122221212121212111122212211111111222211111111111111111111", "positions_angstrom": [[7.484, 8.54, 6.012], [7.099, 0.85, 6.001], [1.597, 6.34, 5.67], [4.836, 0.296, 11.894], [5.615, 4.665, 12.185], [8.812, 0.037, 11.438], [4.735, 9.194, 8.679], [1.773, 8.721, 11.376], [6.748, 2.186, 5.134], [0.719, 0.607, 10.437], [2.865, 2.581, 6.137], [6.34, 3.605, 7.245], [8.898, 7.745, 6.059], [1.711, 3.65, 5.7], [1.023, 4.974, 6.311], [5.766, 0.5, 6.9], [2.681, 4.945, 12.415], [8.23, 4.203, 11.867], [5.43, 6.338, 5.776], [4.28, 2.982, 5.497], [3.916, 1.342, 9.732], [6.027, 9.98, 8.151], [9.657, 0.68, 7.831], [10.111, 2.848, 11.168], [5.428, 6.012, 7.391], [2.886, 7.628, 7.627], [1.308, 4.886, 7.913], [5.207, 7.715, 16.627], [1.566, 6.199, 10.179], [9.919, 5.189, 6.12], [6.389, 0.289, 9.546], [0.114, 5.386, 12.195], [6.574, 5.019, 8.028], [10.076, 2.051, 8.625], [5.82, 3.424, 5.704], [1.794, 2.998, 9.891], [5.272, 1.019, 10.51], [3.565, 0.29, 14.311], [1.634, 5.91, 11.804], [6.456, 7.503, 5.346], [2.847, 2.041, 12.494], [9.82, 4.989, 9.736], [7.07, 8.876, 7.56], [1.903, 7.44, 12.397], [5.566, 4.095, 10.739], [6.543, 4.79, 9.612], [9.66, 4.476, 11.266], [3.402, 0.592, 12.726], [9.948, 10.043, 10.47], [3.097, 2.569, 7.736], [2.08, 8.963, 5.541], [1.762, 10.338, 6.371], [2.645, 7.499, 6.022], [8.332, 1.097, 7.021], [2.472, 10.2, 7.815], [7.482, 9.965, 5.2], [10.321, 6.966, 8.07], [2.66, 8.708, 10.049], [4.007, 6.961, 5.333], [0.534, 5.804, 9.006], [2.349, 9.862, 12.361], [2.395, 1.121, 5.616], [9.44, 9.995, 8.915], [4.186, 3.953, 9.864], [0.201, 0.15, 6.7], [9.241, 6.435, 6.949], [7.943, 5.784, 7.64], [0.484, 2.126, 9.989], [3.154, 8.936, 8.549], [0.2, 8.709, 10.979], [3.269, 2.768, 9.306], [5.884, 4.93, 5.048], [5.311, 4.446, 21.564], [5.313, 7.947, 21.558], [7.838, 0.953, 21.759], [10.071, 7.833, 19.525], [7.836, 7.951, 21.756], [4.054, 0.946, 23.142], [5.176, 0.895, 19.409], [9.304, 4.449, 23.154], [2.584, 7.943, 21.749], [5.252, 3.372, 14.924], [4.181, 7.302, 17.896], [0.064, 0.959, 21.56], [9.087, 1.071, 17.702], [1.142, 6.378, 19.535], [4.056, 4.444, 23.147], [7.829, 2.803, 18.03], [2.45, 9.838, 18.322], [5.344, 2.698, 23.522], [8.035, 9.86, 15.907], [0.06, 4.446, 21.571], [9.304, 7.95, 23.143], [4.623, 4.642, 16.327], [10.234, 4.557, 19.448], [2.905, 2.692, 23.576], [1.209, 9.63, 19.866], [9.122, 6.217, 19.936], [0.096, 9.701, 23.505], [4.005, 9.565, 19.611], [1.473, 9.697, 22.038], [0.062, 7.945, 21.56], [2.588, 0.949, 21.751], [2.906, 9.694, 23.563], [6.007, 6.146, 19.876], [-0.19, 1.027, 19.437], [5.185, 4.275, 19.472], [6.365, 8.371, 17.628], [8.155, 6.204, 23.575], [9.308, 0.95, 23.145], [5.315, 0.956, 21.562], [1.468, 2.696, 22.05], [7.857, 1.941, 13.654], [5.344, 9.697, 23.509], [3.956, 2.566, 19.609], [6.72, 6.199, 22.047], [2.464, 2.754, 18.197], [7.836, 4.45, 21.768], [3.597, 4.695, 18.24], [2.906, 6.199, 23.573], [5.361, 8.025, 19.445], [6.723, 9.701, 22.046], [1.216, 2.751, 19.932], [0.323, 3.155, 14.962], [7.925, 9.814, 17.936], [6.069, 3.927, 17.694], [4.053, 7.944, 23.137], [1.468, 6.194, 22.05], [8.157, 9.7, 23.574], [9.853, 4.549, 16.07], [0.095, 6.201, 23.521], [6.72, 2.7, 22.052], [0.261, 9.489, 14.779], [3.278, 2.839, 16.316], [1.911, 8.479, 17.044], [6.548, 9.702, 19.838], [8.641, 5.63, 14.887], [9.196, 8.176, 17.72], [9.179, 9.819, 19.631], [3.827, 0.787, 17.787], [8.156, 2.699, 23.581], [5.344, 6.198, 23.514], [0.096, 2.696, 23.524], [2.585, 4.445, 21.765], [6.464, 1.008, 17.796], [2.35, 8.714, 14.739], [0.972, 4.192, 17.744], [8.9, 4.57, 17.904], [2.065, 6.243, 17.45], [6.498, 2.668, 19.891], [4.996, 1.19, 15.858], [9.281, 7.87, 15.484], [9.177, 2.737, 19.627], [5.715, 6.345, 15.924], [8.074, 1.946, 11.695], [2.428, 3.563, 14.151], [8.248, 3.011, 16.036], [6.069, 2.433, 10.849], [0.355, 6.321, 16.139], [9.387, 1.091, 15.214], [3.021, 5.554, 15.587], [4.537, 8.855, 15.735], [1.282, 1.006, 17.976], [7.136, 4.224, 13.958]]}, "notes_on_the_results": {"known_limit": "Where our DFT code holds a lanthanide's 4f shell in the core, it uses pslibrary's PAW files with an added f projector. That projector was set by agreement with VASP, so a repeat in VASP isn't wholly independent. "}, "run_times": ["melt and quench of 2 cells with the learned potential PET-MAD, 64 runs (164 atoms): 3,929 to 6,379 s each on 4 vCPUs (AMD EPYC).", "r²SCAN relaxation in our DFT code, 128 runs (164 atoms): 197 to 1,053 s each on 16 vCPUs (AMD EPYC, Intel Xeon).", "HSE06 single point in our DFT code, 4 runs (164 atoms): 778 to 956 s each on 16 vCPUs (AMD EPYC, Intel Xeon)."]}